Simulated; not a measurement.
{"formula": "Pt3Ag", "space_group": "Pm-3m", "property": "dilute substitutional solute", "of": {"solute": "Si"}, "method": {"name": "r²SCAN supercell, relaxed in a fixed cell and corrected for its strain", "program": "dft", "known_error": "In pure non-magnetic metals, plain r²SCAN missed 22 measured heats of solution by 0.13 eV on average and up to 0.5, 32 changes of volume by 0.6 Å³ and up to 3.8, with transition metals' the worst, and 18 bindings with a vacancy by 0.07 eV and up to 0.2, and all three heats at saturation were 0.3 to 0.7 eV too high; no compound was checked."}, "notes": ["One atom of Si took the place of one of Ag or Pt in a supercell of 48 atoms that repeats every 9.7 Å, and the atoms were relaxed in the fixed cell. Each of two unlike sites was calculated.", "The values leave out spin–orbit coupling.", "The remaining notes are on the crystal's structure and ground state.", "A real form can lie above another if it is made at high pressure or temperature. DFT can also misrank two forms, as r²SCAN puts rutile above anatase, and hcp Co above bcc."], "caution": "The crystal's structure or ground state is in some doubt; see the notes after the results.", "values": {"replaces": "Ag", "heat_of_solution_from_its_element_eV": -1.25, "chemical_potential_of_the_replaced_atom_for_that_heat_from_its_element_eV": -0.16, "heat_of_solution_at_saturation_eV": 1.16, "change_of_volume_Å3_per_solute_atom": -4.1}, "structure": {"cell": {"a": 3.968}, "sites": [["Pt", "3c", 0, 0.5, 0.5], ["Ag", "1a", 0, 0, 0]], "relaxed_in": "r²SCAN", "starting_structure": "a calculated one from the Materials Project"}, "ground_state": {"method": "r²SCAN", "program": "dft", "energy_above_hull_meV_per_atom": 44, "magnetic_order": "none"}, "notes_on_the_results": {"notes": ["Its heat of solution on Ag is −1.25 eV, counted from Si (space group Fd-3m), so dissolving it gives off heat. By these energies the host lies above a mixture of other phases, and so can't grow in equilibrium. The conditions that those would set stand in for its growth, with a chemical potential, counted from the element at 0 K, of −0.16 eV for Ag. The heat would be −0.68 eV on Pt. At saturation the heat on Ag is 1.16 eV, with chemical potentials, counted from the elements at 0 K, of −2.41 eV for Si and −0.16 eV for Ag, in equilibrium with elemental Pt, solid PtAg from the Materials Project and solid Pt₅Si₂ from our own calculations. That heat depends on how stable solid Pt₅Si₂ really is, for which only a predicted structure was used. The higher the heat at saturation, the less dissolves. The host lies 44 meV per atom above its competing phases of other formulas, and is taken as level with them for the chemical potentials, which is a convention: setting them by the host and some of those phases could move a heat by many times that much.", "With the Si on Ag, relaxing moves the nearest atoms: 12 Pt by 0.06 Å inwards. The Si stays on the site, and as nearest neighbours has 12 Pt at 2.74 Å. By the cell's stress and the host's bulk modulus, each atom of Si would shrink the crystal by 4.1 Å³, or 26% of a mean atom's volume. For the fixed cell's strain, 0.01 eV has been taken off its energy there. This state has no moments, and no run started with one on the solute.", "On Pt the Si would change the volume by −2.0 Å³, and has 8 Pt at 2.68 to 2.72 Å and 4 Ag at 2.87 Å.", "No site between the atoms was calculated. Each cell was relaxed again after the Si had been pushed 0.3 Å off its place, so that no symmetry could hold it. That gained no more than 0.02 eV. A lower form may still have been missed. Zero-point motion and the entropy of vibrations are left out.", "The remaining notes are on the crystal's structure and ground state.", "Another structure of this formula, one from Alexandria in space group R-3m, lies 16 meV per atom below the crystal."]}, "run_times": {"this_property": ["Choice of a supercell: 3 s on 16 vCPUs (AMD EPYC).", "r²SCAN single point (4 atoms, 2,304 k-points): 14 s on 4 vCPUs (AMD EPYC 9R45).", "r²SCAN single point, 2 runs (4 atoms, 2,304 k-points): 33 to 37 s each on 4 vCPUs (Intel Xeon).", "r²SCAN single point, 4 runs (48 atoms): from 30 s (3×3×3 k-mesh, spin-polarised) to 5.4 min (192 k-points) on 16 vCPUs, summing to 10 min.", "r²SCAN relaxation in a fixed cell, 6 runs (48 atoms, 3×3×3 k-mesh): from 20 s (4 steps) to 3.4 min (6 steps) on 16 vCPUs, summing to 8.0 min.", "Together these used 5.0 vCPU-hours.", "Its runs, timed or not, include those on the perfect crystal, but not any shared ones behind its elements' energies and its competing phases."]}}